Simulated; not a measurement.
{"formula": "Eu2ZnGe2OS6", "space_group": "P-42_1m", "property": "relaxed structure and ground state", "method": {"name": "optB88-vdW", "program": "VASP 6.6.1", "in_general": "The crystal is relaxed with density functional theory in VASP, a plane-wave PAW code, using optB88-vdW, a nonlocal van der Waals functional, with spin. DFT starts from a learned potential's guess (PET-MAD or PET-OMat) where that lies near the starting structure, and from the starting structure too where the guess goes far. A few collinear magnetic orders are tried wherever a moment survives, and the relaxation keeps the starting symmetry unless such an order lowers it. All this is at 0 K, for perfectly ordered crystals, without zero-point energy, spin–orbit coupling or a Hubbard U. VASP gives the energies, forces and stresses, and our own optimiser moves the atoms and the cell, with the stress corrected for the finite cutoff.", "caveats": ["The ground state's runs didn't search the filling of the open d or f shell, so a state of lower energy, perhaps with a gap, may have been missed."]}, "caution": "Some of these results are doubtful; see the notes after them.", "values": {"volume_Å3_per_atom": 22.52, "density_g_per_cm3": 4.44, "formation_energy_eV_per_atom": -1.342, "band_gap_eV": 0.0, "magnetic_order": "antiferromagnetic", "net_spin_moment_μB_per_formula_unit": 0.0, "largest_atomic_spin_moment_μB": 6.7}, "structure": {"cell": {"a": 9.384, "c": 6.138}, "sites": [["Eu", "4e", 0.8442, 0.6558, -0.0014], ["Ge", "4e", 0.8711, 0.3711, 0.5806], ["Zn", "2b", 0.5, 0.5, 0.5], ["S", "8f", 0.6714, 0.4363, 0.7566], ["S", "4e", 0.8653, 0.3653, 0.2231], ["O", "2c", 0, 0.5, 0.7098]], "relaxed_in": "optB88-vdW", "starting_structure": "a measured one from the Crystallography Open Database", "before_relaxation": {"space_group": "P-42_1m", "cell": {"a": 9.384, "c": 6.151}, "sites": [["Eu", "4e", 0.8422, 0.6578, 0.002], ["Ge", "4e", 0.8729, 0.3729, 0.5793], ["Zn", "2b", 0.5, 0.5, 0.5], ["S", "8f", 0.6759, 0.4372, 0.7482], ["S", "4e", 0.8651, 0.3651, 0.2311], ["O", "2c", 0, 0.5, 0.6976]]}}, "measured": ["The calculation began from the structure of COD 7249574 (Wang et al., CrystEngComm, 2024, doi:10.1039/D4CE01051E)."], "notes_on_the_results": {"notes": ["Relaxed Eu₂ZnGe₂OS₆: space group P-42_1m, 24 atoms in the primitive cell, 22.52 Å³ per atom, 4.44 g/cm³", "Neighbours: Eu has 1 O at 2.72 Å and 7 S at 3.01 to 3.09 Å. Ge has 1 O at 1.89 Å and 3 S (1 at 2.20 and 2 at 2.25 Å) [GeOS₃ tetrahedron, angles 99 to 118°]. Zn has 4 S at 2.33 Å [ZnS₄ tetrahedron, angles 95 to 117°]. S1 has 1 Ge at 2.25 Å, 1 Zn at 2.33 Å (Ge–S–Zn 109°) and 2 Eu at 3.01 and 3.03 Å. S2 has 1 Ge at 2.20 Å and 3 Eu (2 at 3.06 and 1 at 3.09 Å). O has 2 Ge at 1.89 Å (130° apart) and 2 Eu at 2.72 Å. The shortest Ge–Ge distance is 3.42 Å, Eu–Ge 3.71 Å and Ge–Zn 3.72 Å.", "Formation energy: −1.342 eV per atom, from bcc Eu (space group Im-3m, antiferromagnetic in optB88-vdW), hcp Zn (space group P6_3/mmc), Ge (space group Fd-3m), O₂ molecules and orthorhombic S₈ (space group Fddd).", "Magnetism: undecided, since the lowest states are too close to rank with confidence. One has a net moment of 13.9 μB per formula unit, and the results here are for another, which is antiferromagnetic, with no net moment. Spins are parallel out to 4.14 Å, and opposed in all of the Eu–Eu pairs at 5.01 Å and in none at 6.14 Å. The spins form (100) layers 1.8 to 2.9 Å apart, two up and two down. The moments within atomic spheres, whose radii are about 0.4 of each atom's shortest bond and so grow with it, are Eu ±6.70 μB.", "No state is clearly lower than this one, of those found from six collinear starts. On the structure relaxed from parallel spins, rougher runs with fewer k-points give the states these energies in meV per Eu, by the share of Eu–Eu pairs that are opposed: none at 4.14 Å, none at 5.01 Å and all at 6.14 Å, −3.6; none at 4.14 Å, all at 5.01 Å and all at 6.14 Å, −3.0; none at 4.14 Å, half at 5.01 Å and all at 6.14 Å, −3.0; this order (none at 4.14 Å, all at 5.01 Å and none at 6.14 Å), −2.4; all at 4.14 Å, half at 5.01 Å and none at 6.14 Å, −2.2; parallel, 0. With the full k-points, and relaxed only where that promised a gain, this state lies 2.7 meV per Eu below parallel spins. Relaxing this order promised next to no gain, so its structure is the one to which the parallel start relaxed.", "Band gap (optB88-vdW): none, or under 0.05 eV, as the valence and conduction bands touch or nearly do. The density of states at the Fermi level, averaged over about 0.1 eV, is 0.24 per eV per atom. But optB88-vdW puts europium's filled 4f states too high, which often closes a gap. The electrons here nearly fill whole bands, so the real crystal may well be a semiconductor."], "on_the_method": {"caveats": ["The density of states at the Fermi level, averaged over about 0.1 eV, is 0.24 per eV per atom. But optB88-vdW puts europium's filled 4f states too high, which often closes a gap."]}}, "run_times": {"this_calculation": ["The learned potential PET-OMat, first guess at the structure, which DFT may not use (24 atoms): 8 s on 4 vCPUs (Intel Xeon).", "VASP, optB88-vdW single point, 12 runs (spin-polarised): from 1.9 min (24 atoms, 8 k-points, light settings) to 47 min (48 atoms, 54 k-points) on 32 vCPUs, summing to 2.9 h.", "The learned potential PET-OMat, finite-difference Hessian to precondition DFT's relaxation (24 atoms): 9 s on 4 vCPUs (Intel Xeon).", "VASP, optB88-vdW relaxation (24 atoms, 54 k-points, spin-polarised, 3 steps): 25 min on 32 vCPUs (Intel Xeon).", "VASP, optB88-vdW single point with band energies (24 atoms, 108 k-points, bands at 46 k-points, spin-polarised): 45 min on 32 vCPUs (Intel Xeon).", "Together these used 130 vCPU-hours."]}}